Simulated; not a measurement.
{"formula": "Co3Pt2Ga8", "space_group": "Cmmm", "property": "relaxed structure and formation energy", "method": {"name": "r²SCAN", "program": "dft", "known_error": "On magnetic metals in our tests, it missed measured formation enthalpies by 0.08 eV per atom and volumes by 2% on average. Its competing phases and elements may have used any of our builds. Put on one zero, their energies agreed within 0.13 meV per atom in nine of ten, but about one magnetic run in fifty ended in another state."}, "notes": ["A learned potential took the relaxation's first steps, and DFT finished it. No distortion of lower symmetry was looked for, except any that an order of spins or orbitals brings, so the crystal may be unstable against one.", "The values with spin–orbit coupling rest on a further run, with no atom moved and the spins started along c. All the others leave it out.", "The hull is built from a list of measured and predicted phases of these elements, in the same method. Most of those were relaxed by a learned potential and then loosely by DFT, which in a few left the potential's cell as it was.", "In our tests the cohesive energies of 22 transition metals missed by 0.4 eV per atom on average, and a compound carries its elements' errors in proportion.", "The states at the Fermi level are averaged over about 0.1 eV.", "A label such as Co1 counts that element's sites, in the structure's order.", "The formation energy is relative to ferromagnetic fcc Co (lower in r²SCAN than its usual form), fcc Pt and α-Ga.", "Our list of phases has no other structure of this formula, so none was compared.", "r²SCAN puts the magnetic metals Cr, Fe and Co too low in energy beside many of their compounds, so one that has been made can seem unstable, most of all where that element is among its competing phases. In our tests, the formation energies of CoSb, Co₂P, Zr₂Co, HfCo₂, FeGe, FeSi and Cr₃Si lay about 0.1 to 0.2 eV per atom above measured ones, but those of Pt's alloys with Cr or Fe (CrPt₃, FePt, FePt₃ and Fe₃Pt) lay about as far below."], "caution": "Some of these results are doubtful; see the notes after them.", "structure": {"cell": {"a": 8.04, "b": 11.873, "c": 4.055}, "sites": [["Co", "2a", 0, 0, 0], ["Co", "4h", 0.2406, 0, 0.5], ["Pt", "4i", 0, 0.2462, 0], ["Ga", "4j", 0, 0.1212, 0.5], ["Ga", "4j", 0, 0.3889, 0.5], ["Ga", "8p", 0.238, 0.386, 0]], "relaxed_in": "r²SCAN", "before_relaxation": {"source": "a calculated one from the Alexandria database", "space_group": "Cmmm", "cell": {"a": 8.153, "b": 11.957, "c": 4.1}, "sites": [["Co", "2a", 0, 0, 0], ["Co", "4h", 0.2404, 0, 0.5], ["Pt", "4i", 0, 0.2476, 0], ["Ga", "4j", 0, 0.1221, 0.5], ["Ga", "4j", 0, 0.3887, 0.5], ["Ga", "8p", 0.2394, 0.3851, 0]]}}, "values": {"formation_energy_eV_per_atom": -0.352, "energy_above_hull_meV_per_atom": 44, "cohesive_energy_eV_per_atom": 4.06, "band_gap_eV": 0.0, "states_at_fermi_level_per_eV_per_atom": 0.29, "unenhanced_sommerfeld_coefficient_mJ_per_K2_per_mol_of_atoms": 0.69, "density_g_per_cm3": 9.65, "volume_Å3_per_atom": 14.89, "magnetic_order": "ferrimagnetic", "kind_of_order_is_decided_in_this_method": false, "net_moment_μB_per_formula_unit": 0.03, "formation_energy_with_spin_orbit_eV_per_atom": -0.344, "band_gap_with_spin_orbit_eV": 0.0, "states_at_fermi_level_with_spin_orbit_per_eV_per_atom": 0.3, "dimensions_of_bonding": 3, "is_polar": false, "nearest_neighbours_Å": {"Co–Ga": 2.41, "Pt–Ga": 2.51}, "neighbours": {"Co1": "8 Ga (4 at 2.49 and 4 at 2.50 Å), 4 Co at 2.80 Å and 2 Pt at 2.92 Å", "Co2": "8 Ga (2 at 2.41, 4 at 2.44 and 2 at 2.47 Å) and 2 Co at 2.80 Å", "Pt": "8 Ga at 2.51 to 2.64 Å and 1 Co at 2.92 Å", "Ga1": "4 Co (2 at 2.41 and 2 at 2.49 Å), 2 Pt at 2.51 Å and 6 Ga (1 at 2.88, 4 at 2.93 and 1 at 3.18 Å)", "Ga2": "2 Co at 2.47 Å, 6 Ga (1 at 2.64, 4 at 2.79 and 1 at 3.18 Å) and 2 Pt at 2.64 Å", "Ga3": "3 Co (2 at 2.44 and 1 at 2.50 Å), 2 Pt at 2.53 and 2.63 Å and 5 Ga (1 at 2.71, 2 at 2.79 and 2 at 2.93 Å)"}, "lowest_mixture_of_other_formulas": [{"formula": "PtGa2", "space_group": "Fm-3m", "share_of_atoms": 0.462, "formation_energy_eV_per_atom": -0.63, "structure_is_from": "the Materials Project"}, {"formula": "CoGa", "space_group": "Pm-3m", "share_of_atoms": 0.308, "formation_energy_eV_per_atom": -0.189, "structure_is_from": "the Materials Project"}, {"formula": "CoGa2", "space_group": "P4/mmm", "share_of_atoms": 0.231, "formation_energy_eV_per_atom": -0.204, "structure_is_by_analogy": true}], "energy_above_that_mixture_meV_per_atom": 44}, "notes_on_the_results": {"notes": ["Another order lies about as low in the rougher runs, and the net moment is small, so the kind of order isn't decided.", "The relaxed crystal is itself among the listed phases, one from Alexandria.", "DFT often gives a metal weak moments that the real one lacks, so this one's may not be real."]}, "run_times": {"relaxation_and_ground_state": ["The learned potential PET-OMat, first guess at the structure, which DFT may not use (13 atoms): 11 s on 4 vCPUs (Intel Xeon).", "r²SCAN single point, 16 runs: from 14 s (13 atoms, 216 k-points, spin-polarised, light settings) to 13 min (26 atoms, 128 k-points, spin-polarised, light settings) on 4 vCPUs, summing to 40 min.", "r²SCAN single point, 3 runs (26 atoms, spin-polarised, light settings): from 5 s (160 k-points) to 9 s (128 k-points) on one H100 GPU, summing to 20 s.", "r²SCAN single point (26 atoms, 108 k-points, spin-polarised, light settings): 2.2 min on 16 vCPUs (Intel Xeon).", "r²SCAN relaxation (13 atoms, 225 k-points, spin-polarised, 5 steps): 55 s on 4 vCPUs (Intel Xeon 6975P-C).", "r²SCAN relaxation (13 atoms, 432 k-points, 5 steps): 4 s on one H100 GPU.", "r²SCAN single point with band energies (13 atoms, 432 k-points, bands at 185 k-points, spin-polarised): 3.9 min on 4 vCPUs (Intel Xeon Platinum 8375C).", "r²SCAN single point with density of states (13 atoms, 96 k-points, 768-point k-mesh for the density of states, spin-polarised): 44 s on 4 vCPUs (AMD EPYC 9R45).", "r²SCAN+SOC single point with density of states (13 atoms, 96 k-points, 768-point k-mesh for the density of states): 6 s on one H100 GPU.", "Together these used 3.6 vCPU-hours and 30 s of an H100."]}}